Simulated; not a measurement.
{"formula": "Nb5Ge3", "space_group": "I4/mcm", "property": "dilute substitutional solute", "of": {"solute": "As"}, "method": {"name": "r²SCAN supercell, relaxed in a fixed cell and corrected for its strain", "program": "dft", "known_error": "In pure non-magnetic metals, plain r²SCAN missed 22 measured heats of solution by 0.13 eV on average and up to 0.5, 32 changes of volume by 0.6 Å³ and up to 3.8, with transition metals' the worst, and 18 bindings with a vacancy by 0.07 eV and up to 0.2, and all three heats at saturation were 0.3 to 0.7 eV too high; no compound was checked."}, "notes": ["One atom of As took the place of one of Ge or Nb in a supercell of 48 atoms that repeats every 10.2 Å, and the atoms were relaxed in the fixed cell. Each of four unlike sites was calculated.", "An element's sites are numbered in the order in which the structure lists them."], "caution": "The crystal's structure or ground state is in some doubt; see the notes after the results.", "values": {"replaces": "Ge", "site": ["Ge", "8h", 0.1654, 0.6654, 0], "heat_of_solution_from_its_element_eV": -1.32, "chemical_potential_of_the_replaced_atom_for_that_heat_from_its_element_eV": -1.01, "heat_of_solution_at_saturation_eV": 0.05, "change_of_volume_Å3_per_solute_atom": -0.6}, "structure": {"cell": {"a": 10.188, "c": 5.138}, "sites": [["Nb", "4b", 0, 0.5, 0.25], ["Nb", "16k", 0.0758, 0.2222, 0], ["Ge", "4a", 0, 0, 0.25], ["Ge", "8h", 0.1654, 0.6654, 0]], "relaxed_in": "r²SCAN", "starting_structure": "a calculated one from the Materials Project"}, "ground_state": {"method": "r²SCAN", "program": "dft", "energy_above_hull_meV_per_atom": 13, "magnetic_order": "none"}, "notes_on_the_results": {"notes": ["Its heat of solution on Ge2 is −1.32 eV, counted from black As (space group Cmce, not its usual form), so dissolving it gives off heat. That is for the growth of the host that favours the solute most, with a chemical potential, counted from the element at 0 K, of −1.01 eV for Ge, in equilibrium with solid Nb₂Ge from Alexandria. The heat would be −0.97 eV on Ge1, 0.76 eV on Nb1 and 0.98 eV on Nb2, in the growth that favours each. So those differences needn't be site preferences. The As prefers the site of Ge2 to that of Nb1 by 2.57 eV where the host is grown poorest in Ge, and the site of Ge2 to that of Nb1 by 1.27 eV where it is poorest in Nb. At saturation the heat on Ge2 is 0.05 eV, with chemical potentials, counted from the elements at 0 K, of −1.25 eV for As and −0.89 eV for Ge, in equilibrium with solid NbAs from the Materials Project and solid Nb₂As (structure by analogy). That heat depends on how stable solid Nb₂As really is, for which only a predicted structure was used. The higher the heat at saturation, the less dissolves.", "With the As on Ge2, relaxing moves the nearest atoms: 10 Nb by under 0.01 Å on average. The As stays on the site, and as nearest neighbours has 10 Nb at 2.69 to 2.97 Å. By the cell's stress and the host's bulk modulus, each atom of As would shrink the crystal by 0.6 Å³, or 3% of a mean atom's volume. This state has no moments, and no run started with one on the solute.", "On Ge1 the As would change the volume by −0.2 Å³, and has 2 Ge at 2.60 Å and 8 Nb at 2.71 Å. On Nb1 it would change the volume by +2.2 Å³, ends 0.77 Å off the site, and has 3 Ge at 2.52 to 2.85 Å and 6 Nb at 2.53 to 2.90 Å. On Nb2 it would change the volume by +3.7 Å³, ends 0.59 Å off the site, and has 2 Ge at 2.55 to 2.95 Å and 5 Nb at 2.68 to 2.82 Å.", "No site between the atoms was calculated. Each cell was relaxed again after the As had been pushed 0.3 Å off its place, so that no symmetry could hold it. That lowered the cell's energy by 0.36 eV for the lone As on Nb1, and the results above are for that form. A lower form may still have been missed. Zero-point motion and the entropy of vibrations are left out.", "The remaining notes are on the crystal's structure and ground state.", "The crystal lies 13 meV per atom above another structure of this formula, one from Alexandria in space group I4/mcm too but with its atoms arranged differently."]}, "run_times": {"this_property": ["Choice of a supercell: 3 s on 16 vCPUs (AMD EPYC).", "r²SCAN single point, 13 runs: from 37 s (48 atoms, 3×3×3 k-mesh, spin-polarised) to 3.6 min (48 atoms, 200 k-points) on 16 vCPUs (AMD EPYC), summing to 18 min.", "r²SCAN relaxation in a fixed cell, 13 runs (48 atoms, 3×3×3 k-mesh): from 20 s (4 steps) to 73 s (6 steps) on 16 vCPUs (AMD EPYC), summing to 10 min.", "Together these used 7.5 vCPU-hours.", "Its runs, timed or not, include those on the perfect crystal, but not any shared ones behind its elements' energies and its competing phases."]}}